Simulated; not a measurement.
{"formula": "In2TiO5", "space_group": "Pnma", "property": "electronic permittivity and Born charges", "method": {"name": "HSE06 perturbation theory, with the ions held, on the structure from r²SCAN", "program": "dft", "known_error": "In our tests of HSE06 on 19 crystals without moments, the electronic permittivity was typically 2% from the measured one, and at worst 35% too low."}, "notes": ["The indices and the reflectance, at normal incidence, hold well below the gap and above the vibrations, and the polarisability is by Clausius and Mossotti's relation. A single permittivity is a mean over directions, and the single index and the reflectance follow from the mean electronic permittivity. The principal indices are listed lowest first, and the birefringence is their spread.", "Tensors have x along a and y in the plane of a and b, and a Born tensor is that of the atom at its site's listed position, with a row for each direction of the field. An element's sites are numbered in the structure's order.", "The structure's stability wasn't tested in HSE06.", "The remaining notes are on the crystal's structure and ground state.", "The gap in r²SCAN is typically 20 to 30% too narrow, by our tests."], "structure": {"cell": {"a": 7.278, "b": 3.5, "c": 14.955}, "sites": [["In", "4c", 0.1, 0.25, 0.0835], ["In", "4c", 0.1725, 0.25, 0.7395], ["Ti", "4c", 0.1088, 0.25, 0.4221], ["O", "4c", 0.241, 0.25, 0.3195], ["O", "4c", 0.3464, 0.25, 0.4957], ["O", "4c", 0.3714, 0.25, 0.1487], ["O", "4c", 0.4265, 0.25, 0.9545], ["O", "4c", 0.4391, 0.25, 0.6756]], "relaxed_in": "r²SCAN", "starting_structure": "a calculated one from the Materials Project"}, "values": {"electronic_permittivity": 4.6, "refractive_index": 2.14, "principal_refractive_indices": [2.102, 2.11, 2.219], "birefringence": 0.117, "reflectance_below_the_gap": 0.132, "electronic_polarisability_Å3_per_formula_unit": 12.4, "electronic_permittivity_tensor": [[4.42, 0, 0], [0, 4.93, 0], [0, 0, 4.45]], "born_charges_e": [{"site": "In1", "mean": 3.48, "tensor": [[3.44, 0, 0.14], [0, 3.64, 0], [0.21, 0, 3.37]]}, {"site": "In2", "mean": 3.55, "tensor": [[3.3, 0, -0.02], [0, 3.67, 0], [-0.15, 0, 3.69]]}, {"site": "Ti", "mean": 5.64, "tensor": [[5.28, 0, 0.07], [0, 6.62, 0], [0.11, 0, 5.01]]}, {"site": "O1", "mean": -2.43, "tensor": [[-2.23, 0, 1.16], [0, -1.78, 0], [1.02, 0, -3.27]]}, {"site": "O2", "mean": -2.42, "tensor": [[-2.85, 0, -0.5], [0, -2.12, 0], [-0.63, 0, -2.29]]}, {"site": "O3", "mean": -2.51, "tensor": [[-2.99, 0, 0.68], [0, -2.19, 0], [0.51, 0, -2.35]]}, {"site": "O4", "mean": -3.09, "tensor": [[-1.6, 0, -0.31], [0, -5.74, 0], [-0.36, 0, -1.93]]}, {"site": "O5", "mean": -2.23, "tensor": [[-2.35, 0, -0.34], [0, -2.11, 0], [0.03, 0, -2.23]]}]}, "ground_state": {"method": "r²SCAN", "program": "dft", "energy_above_hull_meV_per_atom": 0, "magnetic_order": "none"}, "notes_on_the_results": {"notes": ["The field's k-mesh was a little too coarse. So the response is corrected by two thirds of the change that r²SCAN shows from that mesh to a converged one, since HSE06's electronic permittivity changed by about that share in our tests. Uncorrected, its mean is 4.56."]}, "run_times": {"this_property": ["HSE06 single point (32 atoms, 12 k-points): 63 s on 16 vCPUs (AMD EPYC).", "HSE06 DFPT permittivity and Born charges with their ground state (32 atoms, 12 k-points): 13 min on 16 vCPUs (AMD EPYC).", "r²SCAN DFPT permittivity and Born charges with their ground state, 2 runs (32 atoms): 79 s (12 k-points) and 6.0 min (42 k-points, 192-point k-mesh for the field's response in a reduced basis) on 16 vCPUs (AMD EPYC).", "Together these used 5.6 vCPU-hours."]}}